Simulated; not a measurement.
{"formula": "C19H15N3O", "space_group": "P-1", "property": "effective masses", "method": {"name": "r²SCAN+rVV10 without spin–orbit coupling or phonons, as the bare bands' conductivity masses, averaged over each edge's carriers at 300 K", "program": "The DFT code and BoltzTraP2 26.3.1"}, "notes": ["A carrier's mass is the harmonic mean over directions.", "The distance to the next band is the least at one k-point, among the states within 0.1 eV of the edge.", "A density-of-states mass gives the effective density of states at 300 K, and can lie under the conductivity mass where a band isn't parabolic.", "Values are capped at 50 mₑ. A heavier mass is only rough, and the interpolation's noise can make it far too light.", "Coordinates of k are in the reciprocal axes of the conventional cell.", "The remaining notes are on the crystal's structure and ground state.", "In a crystal of molecules, the gap in r²SCAN+rVV10 was typically 35 to 45% narrower than by G₀W₀ in our tests."], "values": {"electron_mass_mₑ": 3.4, "electron_masses_by_direction_mₑ": {"at 16° from a": 1.9, "at 16° from the normal to the ac plane": 3.1, "at 3° from c": 18}, "electron_density_of_states_mass_mₑ": 3.1, "effective_density_of_conduction_states_at_300_K_per_cm3": 1.4e+20, "conduction_bottom_at": "zone-boundary point k = (0.5, 0.5, 0)", "distance_to_the_next_conduction_band_eV": 0.22, "hole_mass_mₑ": 16, "hole_masses_by_direction_mₑ": {"at 16° from the normal to the ab plane": 6.1, "at 13° from a": 38, "normal to the ac plane": "over 50"}, "hole_density_of_states_mass_mₑ": 11, "effective_density_of_valence_states_at_300_K_per_cm3": 9.6e+20, "valence_top_at": "zone-boundary point k = (0.5, 0.5, 0.5)", "distance_to_the_next_valence_band_eV": 0.02}, "structure": {"cell": {"a": 7.24, "b": 7.704, "c": 12.844, "alpha": 81.6, "beta": 86.58, "gamma": 83.24}, "sites": [["C", "2i", 0.0623, 0.3084, 0.2834], ["C", "2i", 0.1549, 0.0687, 0.1708], ["C", "2i", 0.1894, 0.3257, 0.027], ["C", "2i", 0.2019, 0.1438, 0.0593], ["C", "2i", 0.2074, 0.168, 0.262], ["C", "2i", 0.2315, 0.1842, 0.5989], ["C", "2i", 0.2159, 0.7658, 0.131], ["C", "2i", 0.2389, 0.3923, 0.9242], ["C", "2i", 0.2318, 0.0136, 0.3504], ["C", "2i", 0.247, 0.0174, 0.4573], ["C", "2i", 0.258, 0.0265, 0.987], ["C", "2i", 0.2591, 0.8567, 0.3063], ["C", "2i", 0.2983, 0.2767, 0.8523], ["C", "2i", 0.2782, 0.829, 0.0174], ["C", "2i", 0.2831, 0.856, 0.5224], ["C", "2i", 0.3051, 0.0962, 0.8834], ["C", "2i", 0.2952, 0.6954, 0.3705], ["C", "2i", 0.3056, 0.7, 0.478], ["C", "2i", 0.3851, 0.2443, 0.2395], ["H", "2i", 0.0026, 0.0634, 0.1828], ["H", "2i", 0.0674, 0.7465, 0.1369], ["H", "2i", 0.1276, 0.1069, 0.6429], ["H", "2i", 0.1417, 0.4165, 0.0827], ["H", "2i", 0.1976, 0.322, 0.6091], ["H", "2i", 0.1988, 0.7707, 0.9642], ["H", "2i", 0.2338, 0.5329, 0.8991], ["H", "2i", 0.2938, 0.85, 0.6064], ["H", "2i", 0.2952, 0.6398, 0.1589], ["H", "2i", 0.3384, 0.3293, 0.7723], ["H", "2i", 0.3135, 0.5714, 0.3391], ["H", "2i", 0.332, 0.5767, 0.5302], ["H", "2i", 0.3516, 0.0056, 0.8276], ["H", "2i", 0.3707, 0.135, 0.6263], ["H", "2i", 0.424, 0.7796, 0.0034], ["O", "2i", 0.2245, 0.1779, 0.4888], ["N", "2i", 0.052, 0.5797, 0.7014], ["N", "2i", 0.2521, 0.893, 0.1979], ["N", "2i", 0.4725, 0.7006, 0.7744]], "relaxed_in": "r²SCAN+rVV10", "starting_structure": "a measured one from the Crystallography Open Database"}, "ground_state": {"method": "r²SCAN+rVV10", "program": "dft", "energy_above_hull_meV_per_atom": 254, "magnetic_order": "none"}, "notes_on_the_results": {"notes": ["Holes, whose edge lies at the zone-boundary point k = (0.5, 0.5, 0.5): 6.11 mₑ at 16° from the normal to the ab plane, 37.9 at 13° from a and 440 normal to the ac plane, with a harmonic mean of 15.6. Their density-of-states mass, with all bands and valleys, is 11.3 mₑ. At the edge's own wavevector, the next band lies 0.13 eV lower. Among the states within 0.1 eV of the edge, that vertical distance falls to about 0.02 eV.", "The remaining notes are on the crystal's structure and ground state.", "Its volume ends 8% smaller than in the measured structure from which it began. The calculation leaves out thermal and zero-point expansion."], "on_the_method": {"known_error": "We have no test on crystals of molecules or on bands as narrow as its electrons' and holes', whose masses depend strongly on the functional, and whose real carriers often hop as small polarons."}}, "run_times": {"this_property": ["r²SCAN+rVV10 single point with band energies, 5 runs (76 atoms, 18 k-points): from 13 s (bands at 46 k-points) to 3.1 min (bands at 320 k-points) on 16 vCPUs, summing to 5.7 min.", "BoltzTraP2, band interpolation and Boltzmann transport (76 atoms, 6 bands, 433 irreducible k-points): 4 s on 4 vCPUs (Intel Xeon).", "Together these used 92 vCPU-minutes."]}}